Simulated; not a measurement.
{"formula": "TiIrCuZn", "space_group": "F-43m", "property": "plasma frequency and Fermi velocity", "method": {"name": "r²SCAN", "program": "The DFT code and BoltzTraP2 26.3.1", "known_error": "In our tests on 28 metals, its plasma frequencies missed the measured ones by 13% in the median and were mostly too high, most of all in the magnets Fe and FeSn, at 1.7 and 2.6 times the measured."}, "notes": ["BoltzTraP2 interpolated the bands from 120 irreducible k-points. The sums over the Fermi surface are at 300 K, without spin–orbit coupling. The plasma frequency is Drude's, unscreened. All electrons are taken to have one mean free path λ, which isn't calculated. Correlations that make electrons heavier are left out."], "values": {"plasma_frequency_eV": 4.75, "rms_fermi_velocity_1e5_m_per_s": 4.49, "resistivity_times_mean_free_path_1e-16_ohm_m2": 10.1}, "structure": {"cell": {"a": 6.043}, "sites": [["Ti", "4a", 0, 0, 0], ["Ir", "4c", 0.25, 0.25, 0.25], ["Cu", "4d", 0.75, 0.75, 0.75], ["Zn", "4b", 0.5, 0.5, 0.5]], "relaxed_in": "r²SCAN", "starting_structure": "a calculated one from the Open Quantum Materials Database"}, "ground_state": {"method": "r²SCAN", "program": "dft", "energy_above_hull_meV_per_atom": 80, "magnetic_order": "none"}, "notes_on_the_results": {"notes": ["On their own k-mesh, these sums have 0.59 states per eV and atom at the Fermi level."]}, "run_times": {"this_property": ["r²SCAN single point with band energies, 3 runs (4 atoms, 9×9×9 k-mesh): from 9 s (bands at 56 k-points) to 25 s (bands at 320 k-points) on 4 vCPUs (Intel Xeon), summing to 45 s.", "BoltzTraP2, band interpolation and Boltzmann transport, 2 runs (4 atoms, 3 bands): 6 s (120 irreducible k-points) and 7 s (56 irreducible k-points) on 4 vCPUs (Intel Xeon).", "Together these used 3.9 vCPU-minutes."]}}